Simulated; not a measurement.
{"formula": "Sc3Hf2TiN6", "space_group": "C2/m", "property": "relaxed structure and formation energy", "method": {"name": "r²SCAN", "program": "dft", "known_error": "On compounds other than oxides and halides in our tests, it missed measured formation enthalpies by 0.06 eV per atom and volumes by 1.6% on average. Its competing phases and elements may have used any of our builds. Put on one zero, their energies agreed within 0.13 meV per atom in nine of ten, but about one magnetic run in fifty ended in another state."}, "notes": ["A learned potential took the relaxation's first steps, and DFT finished it. No distortion of lower symmetry was looked for, except any that an order of spins or orbitals brings, so the crystal may be unstable against one.", "The values with spin–orbit coupling rest on a further run, with no atom moved. All the others leave it out.", "The hull is built from a list of measured and predicted phases of these elements, in the same method. Most of those were relaxed by a learned potential and then loosely by DFT, which in a few left the potential's cell as it was.", "In our tests the cohesive energies of 22 transition metals missed by 0.4 eV per atom on average, and a compound carries its elements' errors in proportion.", "The states at the Fermi level are averaged over about 0.1 eV.", "A label such as Sc1 counts that element's sites, in the structure's order.", "The formation energy is relative to hcp Sc (ferromagnetic in r²SCAN, unlike the real metal; the moments lower that metal by about 40 meV per Sc atom), hcp Hf, ω-Ti (lower in r²SCAN than its usual form) and N₂ molecules.", "Our list of phases has no other structure of this formula, so none was compared."], "values": {"formation_energy_eV_per_atom": -2.093, "energy_above_hull_meV_per_atom": 18, "cohesive_energy_eV_per_atom": 6.95, "band_gap_eV": 0.0, "states_at_fermi_level_per_eV_per_atom": 0.27, "unenhanced_sommerfeld_coefficient_mJ_per_K2_per_mol_of_atoms": 0.63, "density_g_per_cm3": 7.76, "volume_Å3_per_atom": 11.13, "magnetic_order": "none", "formation_energy_with_spin_orbit_eV_per_atom": -2.092, "band_gap_with_spin_orbit_eV": 0.0, "states_at_fermi_level_with_spin_orbit_per_eV_per_atom": 0.27, "dimensions_of_bonding": 3, "is_polar": false, "nearest_neighbours_Å": {"Hf–N": 2.18, "Ti–N": 2.2, "Sc–N": 2.21}, "neighbours": {"Sc1 and Sc2": "6 N at 2.21 to 2.30 Å, 6 Sc at 3.13 to 3.19 Å, 4 Hf at 3.11 to 3.22 Å and 2 Ti at 3.13 to 3.16 Å [ScN₆ octahedron]", "Hf": "6 N at 2.18 to 2.26 Å, 2 Ti at 3.11 Å, 6 Sc at 3.11 to 3.22 Å and 4 Hf (2 at 3.15 and 2 at 3.24 Å) [HfN₆ octahedron]", "Ti": "6 N at 2.20 Å, 4 Hf at 3.11 Å, 6 Sc (4 at 3.13 and 2 at 3.16 Å) and 2 Ti at 3.15 Å [TiN₆ octahedron]", "N1": "2 Hf at 2.20 Å, 1 Ti at 2.20 Å and 3 Sc (2 at 2.23 and 1 at 2.30 Å)", "N2": "3 Hf (2 at 2.23 and 1 at 2.26 Å) and 3 Sc (1 at 2.25 and 2 at 2.27 Å)", "N3": "1 Hf at 2.18 Å, 2 Ti at 2.20 Å and 3 Sc (1 at 2.21 and 2 at 2.26 Å)"}, "lowest_mixture_of_other_formulas": [{"formula": "Sc5Hf3N8", "space_group": "R-3m", "share_of_atoms": 0.667, "formation_energy_eV_per_atom": -2.153, "structure_is_from": "Alexandria"}, {"formula": "TiN", "space_group": "Fm-3m", "share_of_atoms": 0.167, "formation_energy_eV_per_atom": -1.943, "structure_is_from": "the Materials Project"}, {"formula": "ScHfN2", "space_group": "R-3m", "share_of_atoms": 0.167, "formation_energy_eV_per_atom": -2.111, "structure_is_from": "Alexandria"}], "energy_above_that_mixture_meV_per_atom": 18}, "structure": {"cell": {"a": 13.788, "b": 3.154, "c": 6.317, "beta": 103.55}, "sites": [["Sc", "2a", 0, 0, 0], ["Sc", "4i", 0.3362, 0, 0.6649], ["Hf", "4i", 0.3365, 0, 0.173], ["Ti", "2c", 0, 0, 0.5], ["N", "4i", 0.1643, 0, 0.5844], ["N", "4i", 0.1676, 0, 0.0794], ["N", "4i", 0.4993, 0, 0.2564]], "relaxed_in": "r²SCAN", "before_relaxation": {"source": "a calculated one from the Alexandria database", "space_group": "C2/m", "cell": {"a": 13.842, "b": 3.166, "c": 6.341, "beta": 103.61}, "sites": [["Sc", "2a", 0, 0, 0], ["Sc", "4i", 0.3362, 0, 0.665], ["Hf", "4i", 0.3364, 0, 0.1727], ["Ti", "2c", 0, 0, 0.5], ["N", "4i", 0.1639, 0, 0.5845], ["N", "4i", 0.1678, 0, 0.0792], ["N", "4i", 0.4992, 0, 0.2563]]}}, "notes_on_the_results": {"notes": ["Through its 6 N, Sc1 shares edges with 6 Sc, 4 Hf and 2 Ti, and corners with 2 Hf and 4 Ti. Through its 6 N, Sc2 shares edges with 6 Sc, 4 Hf and 2 Ti, and corners with 5 Hf and 1 Ti. Through its 6 N, Hf shares edges with 6 Sc, 4 Hf and 2 Ti, and corners with 6 Sc. Through its 6 N, Ti shares edges with 6 Sc, 4 Hf and 2 Ti, and corners with 6 Sc.", "No lower state came from starting with parallel or opposed spins. The first, coarse run had moments, which died in the relaxation."]}, "run_times": {"relaxation_and_ground_state": ["The learned potential PET-MAD, first guess at the structure, which DFT may not use (12 atoms): 12 s on 4 vCPUs (AMD EPYC).", "r²SCAN single point, 5 runs (12 atoms): from 15 s (80 k-points, spin-polarised) to 18 s (288 k-points, light settings) on 4 vCPUs (AMD EPYC), summing to 84 s.", "r²SCAN single point, 8 runs: from 10 s (12 atoms, 270 k-points, spin-polarised, light settings) to 34 s (24 atoms, 144 k-points, spin-polarised, light settings) on 16 vCPUs (AMD EPYC), summing to 2.8 min.", "r²SCAN relaxation, 3 runs (12 atoms): from 20 s (288 k-points, spin-polarised, 5 steps) to 22 s (756 k-points, 4 steps) on 16 vCPUs (AMD EPYC), summing to 62 s.", "r²SCAN single point with band energies (12 atoms, 405 k-points, bands at 463 k-points): 15 s on 16 vCPUs (AMD EPYC).", "r²SCAN single point with density of states (12 atoms, 135 k-points, 1,080-point k-mesh for the density of states): 10 s on 16 vCPUs (AMD EPYC).", "r²SCAN+SOC single point with density of states (12 atoms, 135 k-points, 1,080-point k-mesh for the density of states): 41 s on 16 vCPUs (AMD EPYC).", "Together these used 85 vCPU-minutes."]}}